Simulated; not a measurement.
{"material": "amorphous SiO₂/largely crystalline HfO₂ with an oxide layer of 50% Sc and 50% Y", "family": "dipole layers between amorphous silica and largely crystalline hafnia", "design": {"dopant": "Y", "codopant": "Sc", "share": 50}, "added_cations_1e14_per_cm2": {"Sc": 3.63, "Y": 3.63}, "method": "Learned potentials made this structure. NEP89 quenched the two films, and PET-MAD relaxed them, and then, with every mass set to 25 u, melted the middle of the stack at 5000 K, held it at 3200 K for 4.5 ps, cooled it to 1400 K in 9 ps and then to 100 K, and relaxed it. r²SCAN at 500 eV (PAW, Γ point, dipole correction) then relaxed it for up to 12 steps, towards 0.12 eV/Å. Atoms tagged 0 stayed where the potentials put them, and those tagged 2 moved as one body. The undoped stacks' and crystalline oxides' values were calculated beforehand in the DFT code, with the same PAW files. A threshold shift is the vacuum step of a blank, which is the same stack with a layer of HfO₂, less this stack's.", "check_against_measurements": "This method missed its check: for six elements, differences between mean shifts were 0.32 V off, where 0.25 was allowed and predicting no change gives 0.44. That supports a large change's direction, and not its size. The other quantities are unchecked. Measured with Sc alone, in other stacks: −0.05 V for a whole film of its oxide, with fixed charge taken out (Adachi et al., ECS Transactions 11(4), 157, 2007). Measured with Y alone, in other stacks: −0.14 V for 0.1 nm of its oxide, and −0.22 V for 0.7 nm (Zheng et al., IEEE Transactions on Electron Devices, 2022).", "limits": "There is no silicon channel, gate metal or fixed charge, and the layer was put at the interface by hand. The potentials have no explicit long-range electrostatics. PET-MAD's energies favour large dipoles more than r²SCAN's do, so it probably exaggerates differences between layers. The slab's free faces can set its gap. The melt's height is fixed by an assumed volume for each oxide, which the added thickness mostly repeats.", "note": "This is one small glass. Its step scatters from glass to glass by 0.6 to 1.2 V, depending on the layer, so only the mean of many is a prediction. A state's shares are as the DFT code divides it among the atoms, and another division would give other shares.", "zero_of_the_shifts": "The blank only adds HfO₂ to HfO₂, which should shift nothing, yet its vacuum step lies 0.26 ± 0.05 V from that of the stack with no layer, for an unknown cause. So the zero of these shifts is unsure by about that much, and those from the blank were mostly more negative than the measured ones.", "threshold_shift_of_all_cells_V": {"mean": -0.287, "standard_error": 0.081, "cells": 128, "mean_from_the_stack_with_no_layer": -0.023}, "r2SCAN": {"vacuum_step_hafnia_less_silica_eV": -0.357, "slab_gap_eV": 4.122, "highest_filled_state_shares": {"O": 0.94, "Si": 0.0, "Hf": 0.04, "Y": 0.0, "Sc": 0.01}, "lowest_empty_state_shares": {"O": 0.41, "Si": 0.01, "Hf": 0.48, "Y": 0.01, "Sc": 0.08}, "threshold_shift_V": -0.938, "largest_force_left_eV_per_angstrom": 0.444, "dopants": {"Sc": {"effective_coordination_number": 5.36, "oxygen_bond_angstrom": 2.094, "share_of_its_oxygens_on_Si": 0.2, "share_of_its_oxygens_on_Hf": 0.75}, "Y": {"effective_coordination_number": 4.64, "oxygen_bond_angstrom": 2.245, "share_of_its_oxygens_on_Si": 0.53, "share_of_its_oxygens_on_Hf": 0.4}}, "Si_O_Si_bridges": 43, "oxygens_on_one_Si": 11, "O_O_bonds": 0}, "structure_from_the_learned_potentials": {"cell_angstrom": [10.5, 10.5, 29.0], "elements": "O O Si O O O O Si O O O Si O O O Si O Si Si O O O O O O O Si O Si Si O O O Si O O Si O Si O Si O O O O Si O O Si O Si O O O O Si O O Si O O Si Si O O Si Si O Si Si O O O O Hf O O O O O O O O O Hf Hf O Hf Hf O O Hf O Hf O O O Hf O Hf Hf O O O O O O Hf Hf O O O Hf Hf O O Hf O Hf O O Hf O O O Hf O O O O Hf Hf O Hf O O O Hf O O O O Hf Hf Y Sc Sc Y O Y Sc O O O O Sc O O O O O O O Y", "tags": "10001001100001100100101100100110101011111001100111110011100001001111001122121112221222121112211211212121222122111212121122221221111222112111212111111111111111111111", "positions_angstrom": [[8.442, 7.477, 10.468], [10.329, 9.98, 5.517], [3.38, 1.358, 6.22], [6.757, 5.049, 8.414], [0.8, 9.08, 9.918], [6.169, 8.656, 5.717], [4.841, 9.188, 7.899], [3.521, 6.514, 11.321], [2.29, 5.634, 11.988], [3.032, 5.545, 5.292], [8.821, 7.913, 5.593], [7.364, 7.682, 6.26], [7.902, 3.769, 6.445], [6.605, 4.207, 10.856], [3.25, 2.12, 10.316], [0.332, 0.782, 6.335], [10.494, 8.426, 7.625], [4.306, 2.059, 9.151], [10.331, 9.633, 8.714], [9.469, 2.91, 8.441], [8.006, 5.26, 12.836], [4.723, 3.605, 9.041], [4.654, 5.828, 10.306], [6.358, 9.008, 9.991], [10.488, 4.592, 6.737], [1.016, 7.548, 5.326], [10.265, 3.49, 9.775], [3.54, 8.05, 5.954], [9.413, 3.357, 6.88], [3.864, 2.284, 13.816], [2.638, 2.376, 12.714], [0.295, 0.471, 7.939], [0.704, 2.534, 10.666], [10.304, 8.426, 5.995], [4.394, 7.334, 12.429], [1.853, 0.997, 5.9], [2.244, 9.262, 10.894], [3.447, 0.991, 14.78], [4.367, 10.321, 15.484], [7.824, 2.56, 12.444], [2.046, 1.823, 11.299], [9.912, 2.078, 6.013], [6.963, 6.157, 5.957], [9.244, 4.194, 10.813], [0.738, 4.751, 9.233], [3.625, 4.202, 6.058], [1.872, 6.428, 7.457], [2.651, 7.528, 10.346], [7.764, 8.439, 9.352], [3.729, 9.717, 10.29], [5.684, 4.741, 9.655], [1.799, 8.569, 12.33], [3.558, 1.579, 7.827], [3.666, 2.724, 5.368], [0.2, 2.989, 14.216], [5.061, 9.814, 9.39], [7.483, 0.283, 14.001], [4.324, 0.111, 5.753], [2.386, 6.914, 5.974], [5.187, 4.408, 6.426], [7.48, 7.823, 7.86], [4.742, 7.477, 14.038], [4.714, 9.126, 6.298], [2.556, 3.998, 7.282], [10.06, 7.422, 12.835], [7.917, 4.038, 11.772], [7.044, 1.803, 13.688], [1.752, 0.281, 11.405], [6.7, 4.818, 6.803], [1.29, 4.928, 7.693], [6.301, 7.007, 14.123], [8.786, 9.724, 9.168], [6.374, 5.712, 23.644], [1.124, 8.466, 21.883], [7.957, 0.974, 19.759], [1.116, 5.739, 21.692], [8.591, 7.786, 15.052], [0.972, 6.513, 17.927], [3.245, 4.542, 20.054], [4.628, 8.468, 21.871], [4.627, 0.493, 21.686], [6.375, 0.462, 23.639], [6.291, 1.658, 18.773], [2.872, 5.714, 23.638], [9.877, 9.586, 22.181], [8.123, 1.749, 23.276], [2.232, 4.199, 16.337], [8.123, 6.998, 23.273], [10.311, 0.079, 18.075], [3.62, 1.298, 18.748], [8.594, 6.578, 18.009], [4.624, 1.751, 23.27], [4.623, 3.217, 21.881], [5.029, 10.327, 18.34], [6.245, 4.226, 20.074], [9.874, 8.151, 23.708], [10.023, 5.482, 15.42], [7.749, 8.362, 18.773], [6.372, 8.154, 23.695], [4.471, 6.605, 19.677], [4.624, 7.003, 23.265], [2.497, 7.052, 19.78], [6.372, 2.903, 23.705], [9.289, 8.953, 17.263], [1.12, 3.214, 21.88], [9.871, 5.709, 23.644], [8.13, 8.463, 21.883], [10.094, 7.113, 16.534], [9.869, 4.333, 22.174], [9.871, 2.901, 23.701], [4.541, 3.327, 17.547], [9.678, 1.591, 19.237], [7.961, 5.152, 19.331], [2.871, 4.334, 22.174], [9.1, 9.685, 19.665], [2.877, 8.153, 23.695], [2.508, 8.047, 17.845], [9.877, 0.461, 23.652], [6.528, 2.755, 16.867], [6.583, 6.868, 19.565], [2.872, 2.902, 23.7], [2.877, 9.586, 22.17], [8.13, 0.487, 21.695], [4.625, 5.738, 21.688], [7.668, 2.657, 15.001], [1.122, 1.75, 23.272], [2.878, 0.462, 23.637], [5.552, 0.7, 16.271], [4.213, 8.639, 19.065], [6.531, 9.81, 19.914], [2.361, 2.549, 17.44], [6.374, 4.335, 22.175], [8.12, 3.21, 21.881], [1.121, 7.0, 23.272], [6.625, 9.125, 17.363], [6.123, 4.538, 15.976], [8.121, 5.738, 21.692], [1.299, 5.304, 19.512], [1.385, 9.499, 18.506], [4.037, 6.305, 17.773], [1.12, 0.491, 21.692], [9.836, 4.786, 20.034], [6.381, 9.586, 22.17], [9.828, 1.621, 15.258], [1.514, 4.602, 14.33], [7.888, 9.651, 15.787], [0.637, 8.755, 13.959], [7.821, 5.409, 15.035], [7.849, 3.776, 17.895], [0.578, 6.904, 11.04], [4.647, 2.961, 19.558], [5.433, 1.98, 13.41], [1.393, 3.44, 18.765], [3.747, 6.579, 14.92], [10.15, 10.377, 14.495], [4.167, 5.008, 16.185], [0.788, 1.405, 16.725], [5.449, 0.916, 9.377], [3.665, 9.622, 16.781], [3.76, 3.731, 14.459], [8.578, 0.871, 16.812], [4.741, 9.115, 14.445], [1.219, 8.067, 15.796], [7.935, 7.562, 12.694]]}, "structure_after_r2SCAN": {"cell_angstrom": [10.5, 10.5, 29.0], "elements": "O O Si O O O O Si O O O Si O O O Si O Si Si O O O O O O O Si O Si Si O O O Si O O Si O Si O Si O O O O Si O O Si O Si O O O O Si O O Si O O Si Si O O Si Si O Si Si O O O O Hf O O O O O O O O O Hf Hf O Hf Hf O O Hf O Hf O O O Hf O Hf Hf O O O O O O Hf Hf O O O Hf Hf O O Hf O Hf O O Hf O O O Hf O O O O Hf Hf O Hf O O O Hf O O O O Hf Hf Y Sc Sc Y O Y Sc O O O O Sc O O O O O O O Y", "tags": "10001001100001100100101100100110101011111001100111110011100001001111001122121112221222121112211211212121222122111212121122221221111222112111212111111111111111111111", "positions_angstrom": [[8.491, 7.421, 10.309], [10.329, 9.98, 5.517], [3.38, 1.358, 6.22], [6.757, 5.049, 8.414], [0.788, 9.12, 9.916], [6.169, 8.656, 5.717], [4.841, 9.188, 7.899], [3.457, 6.482, 11.146], [2.212, 5.586, 11.746], [3.032, 5.545, 5.292], [8.821, 7.913, 5.593], [7.364, 7.682, 6.26], [7.902, 3.769, 6.445], [6.53, 4.256, 10.851], [3.286, 2.094, 10.32], [0.332, 0.782, 6.335], [10.494, 8.426, 7.625], [4.33, 2.054, 9.144], [10.331, 9.633, 8.714], [9.469, 2.91, 8.441], [7.929, 5.202, 12.776], [4.723, 3.605, 9.041], [4.587, 5.874, 10.091], [6.378, 9.002, 9.99], [10.488, 4.592, 6.737], [1.016, 7.548, 5.326], [10.237, 3.496, 9.771], [3.54, 8.05, 5.954], [9.413, 3.357, 6.88], [4.011, 2.248, 13.542], [2.599, 2.502, 12.665], [0.295, 0.471, 7.939], [0.721, 2.562, 10.624], [10.304, 8.426, 5.995], [4.395, 7.181, 12.255], [1.853, 0.997, 5.9], [2.269, 9.264, 10.877], [3.415, 1.108, 14.656], [4.319, 10.282, 15.11], [7.718, 2.414, 12.214], [2.048, 1.841, 11.267], [9.912, 2.078, 6.013], [6.963, 6.157, 5.957], [9.194, 4.153, 10.804], [0.688, 4.78, 9.217], [3.625, 4.202, 6.058], [1.872, 6.428, 7.457], [2.614, 7.574, 10.24], [7.771, 8.458, 9.315], [3.762, 9.735, 10.298], [5.661, 4.764, 9.615], [1.9, 8.588, 12.317], [3.558, 1.579, 7.827], [3.666, 2.724, 5.368], [-0.068, 2.765, 13.928], [5.083, 9.816, 9.389], [7.386, -0.139, 13.459], [4.324, 0.111, 5.753], [2.386, 6.914, 5.974], [5.187, 4.408, 6.426], [7.48, 7.823, 7.86], [4.701, 7.519, 13.826], [4.714, 9.126, 6.298], [2.556, 3.998, 7.282], [10.049, 7.436, 12.517], [7.837, 3.966, 11.744], [6.956, 1.408, 13.297], [1.761, 0.3, 11.386], [6.7, 4.818, 6.803], [1.29, 4.928, 7.693], [6.284, 7.144, 13.983], [8.78, 9.744, 9.142], [6.312, 5.462, 23.046], [1.062, 8.216, 21.286], [8.079, 0.853, 19.087], [1.053, 5.488, 21.094], [8.695, 7.73, 14.664], [1.087, 6.257, 17.34], [3.126, 4.171, 19.526], [4.565, 8.218, 21.274], [4.564, 0.243, 21.089], [6.312, 0.212, 23.042], [6.174, 1.467, 18.374], [2.809, 5.464, 23.04], [9.814, 9.336, 21.583], [8.06, 1.499, 22.679], [2.386, 3.83, 15.431], [8.06, 6.748, 22.676], [10.508, -0.254, 17.825], [3.539, 1.066, 18.219], [8.513, 6.287, 17.337], [4.562, 1.501, 22.673], [4.56, 2.967, 21.284], [5.034, 10.121, 17.897], [6.126, 4.087, 19.467], [9.811, 7.901, 23.111], [9.999, 5.386, 14.944], [7.758, 8.176, 18.3], [6.309, 7.903, 23.098], [4.526, 6.364, 19.172], [4.561, 6.753, 22.668], [2.554, 6.765, 19.27], [6.309, 2.653, 23.107], [9.365, 8.723, 16.909], [1.057, 2.964, 21.283], [9.808, 5.459, 23.046], [8.067, 8.213, 21.286], [10.187, 6.967, 16.138], [9.807, 4.083, 21.576], [9.808, 2.651, 23.104], [4.458, 3.096, 17.018], [9.924, 1.313, 18.96], [7.924, 4.911, 18.775], [2.808, 4.084, 21.576], [9.178, 9.426, 19.27], [2.815, 7.902, 23.097], [2.659, 7.752, 17.256], [9.815, 0.21, 23.055], [6.463, 2.543, 16.516], [6.631, 6.666, 19.034], [2.809, 2.652, 23.103], [2.814, 9.335, 21.572], [8.067, 0.237, 21.098], [4.562, 5.488, 21.091], [7.504, 2.14, 14.72], [1.06, 1.499, 22.675], [2.816, 0.211, 23.04], [5.569, 0.519, 15.903], [4.302, 8.351, 18.501], [6.571, 9.607, 19.333], [2.427, 2.302, 16.779], [6.311, 4.084, 21.578], [8.058, 2.96, 21.283], [1.058, 6.75, 22.675], [6.64, 8.852, 16.846], [6.274, 4.468, 15.957], [8.059, 5.487, 21.094], [1.309, 5.06, 18.944], [1.532, 9.113, 18.137], [4.003, 5.968, 17.333], [1.057, 0.241, 21.094], [9.81, 4.607, 19.438], [6.318, 9.336, 21.572], [9.704, 1.544, 15.203], [1.201, 4.419, 13.813], [7.932, 9.502, 15.397], [0.509, 8.776, 13.695], [7.715, 5.604, 14.951], [7.959, 3.273, 17.614], [0.527, 6.871, 10.772], [4.539, 2.686, 19.073], [5.334, 1.444, 12.939], [1.372, 3.373, 17.895], [3.775, 6.671, 14.815], [9.855, 10.312, 14.387], [4.24, 4.813, 15.683], [0.797, 1.091, 16.391], [5.483, 0.916, 9.342], [3.639, 9.477, 16.338], [4.574, 3.642, 14.018], [8.48, 0.614, 16.812], [4.596, 9.176, 13.966], [1.225, 8.006, 15.389], [7.901, 7.583, 12.482]]}, "run_times": ["melt and quench of 2 cells with the learned potential PET-MAD, 64 runs (164 atoms): 2,066 to 5,312 s each on 4 vCPUs (AMD EPYC, Intel Xeon).", "r²SCAN relaxation, 128 runs (164 atoms): 88 to 698 s each on 16 vCPUs (AMD EPYC, Intel Xeon).", "HSE06 single point, 4 runs (164 atoms): 453 to 908 s each on 16 vCPUs (AMD EPYC, Intel Xeon)."]}